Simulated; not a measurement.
{"material": "amorphous SiO₂/largely crystalline HfO₂ with an oxide layer of 75% Mo and 25% Dy", "family": "dipole layers between amorphous silica and largely crystalline hafnia", "design": {"dopant": "Mo", "codopant": "Dy", "share": 25}, "added_cations_1e14_per_cm2": {"Dy": 1.81, "Mo": 5.44}, "method": "Learned potentials made this structure. NEP89 quenched the two films, and PET-MAD relaxed them, and then, with every mass set to 25 u, melted the middle of the stack at 5000 K, held it at 3200 K for 4.5 ps, cooled it to 1400 K in 9 ps and then to 100 K, and relaxed it. r²SCAN in our DFT code at 500 eV (PAW, Γ point, dipole correction) then relaxed it for up to 12 steps, towards 0.12 eV/Å. Atoms tagged 0 stayed where the potentials put them, and those tagged 2 moved as one body. The undoped stacks' and crystalline oxides' values were calculated beforehand in our DFT code, with the same PAW files. A threshold shift is the vacuum step of a blank, which is the same stack with a layer of HfO₂, less this stack's. The learned potential is poor for open 4f shells, so it melted Y in place of Dy, and only the DFT relaxation tells the two apart. There Dy is trivalent, with its 4f electrons held in the core, so their levels are left out of the gap.", "check_against_measurements": "This method missed its check: for six elements, differences between mean shifts were 0.32 V off, where 0.25 was allowed and predicting no change gives 0.44. That supports a large change's direction, and not its size. The other quantities are unchecked. Measured with Dy alone, in other stacks: about −0.25 V from a 1 nm cap, of which an unknown share reached the interface (Van Elshocht et al., Journal of Vacuum Science and Technology B 27, 209, 2009). No measured shift was compared for Mo.", "limits": "There is no silicon channel, gate metal or fixed charge, and the layer was put at the interface by hand. The potentials have no explicit long-range electrostatics. PET-MAD's energies favour large dipoles more than r²SCAN's do, so it probably exaggerates differences between layers. The slab's free faces can set its gap. The melt's height is fixed by an assumed volume for each oxide, which the added thickness mostly repeats.", "note": "This is one small glass. Its step scatters from glass to glass by 0.6 to 1.2 V, depending on the layer, so only the mean of many is a prediction. A state's shares are as our DFT code divides it among the atoms, and another division would give other shares.", "caution": "Some of these results are doubtful; see the notes after them.", "zero_of_the_shifts": "The blank only adds HfO₂ to HfO₂, which should shift nothing, yet its vacuum step lies 0.26 ± 0.05 V from that of the stack with no layer, for an unknown cause. So the zero of these shifts is unsure by about that much, and those from the blank were mostly more negative than the measured ones. This layer's mean shift is negative from the blank and positive from the stack with no layer, so the calculation doesn't show which way it moves a threshold.", "threshold_shift_of_all_cells_V": {"mean": -0.153, "standard_error": 0.077, "cells": 123, "mean_from_the_stack_with_no_layer": 0.105}, "r2SCAN": {"vacuum_step_hafnia_less_silica_eV": -2.114, "slab_gap_eV": 1.727, "highest_filled_state_shares": {"O": 0.95, "Si": 0.05, "Hf": 0.0, "Mo": 0.0, "Dy": 0.0}, "lowest_empty_state_shares": {"O": 0.37, "Si": 0.0, "Hf": 0.02, "Mo": 0.6, "Dy": 0.01}, "threshold_shift_V": 0.565, "largest_force_left_eV_per_angstrom": 0.127, "dopants": {"Dy": {"effective_coordination_number": 5.4, "oxygen_bond_angstrom": 2.249, "share_of_its_oxygens_on_Si": 0.0, "share_of_its_oxygens_on_Hf": 0.45}, "Mo": {"effective_coordination_number": 3.9, "oxygen_bond_angstrom": 1.781, "share_of_its_oxygens_on_Si": 0.12, "share_of_its_oxygens_on_Hf": 0.33}}, "Si_O_Si_bridges": 47, "oxygens_on_one_Si": 3, "O_O_bonds": 0}, "structure_from_the_learned_potentials": {"cell_angstrom": [10.5, 10.5, 31.0], "elements": "O O Si O O O O O O O Si O O O Si Si O O Si Si O O Si Si O O Si O Si Si O Si Si Si Si Si O Si Si O Si O Si O O O O O Si O O O O O O Si O O O O O O O Si O O Si O O O O O Hf O O Hf O O O O O Hf Hf Hf O Hf O O O O Hf O O O Hf O O Hf Hf O O O O O O O Hf O O O Hf Hf Hf O O O O O O O O Hf O O O Hf Hf Hf O Hf O Hf O O Hf O O O O Hf Hf Hf O O Mo O Mo O O Mo O O O O O Mo O O O O Dy O Mo O O O O Mo O Dy O O O", "tags": "01011101001011010000100101111100011100000000010100001111011111011111100021121221221111222221221111221121121221112112212122112112122221121122122111111111111111111111111111111", "positions_angstrom": [[8.918, 8.432, 8.635], [3.108, 10.393, 12.689], [9.775, 1.052, 7.401], [7.568, 0.097, 10.998], [9.491, 6.405, 10.23], [5.05, 0.79, 11.212], [4.837, 8.443, 8.233], [0.982, 4.737, 17.77], [6.283, 1.078, 8.849], [0.777, 1.049, 6.814], [7.26, 9.307, 11.931], [5.702, 6.305, 5.804], [0.846, 0.436, 11.352], [4.916, 6.564, 10.213], [7.134, 6.383, 6.677], [1.496, 0.002, 12.756], [3.78, 4.45, 5.55], [2.109, 9.531, 5.689], [1.842, 8.138, 6.53], [5.511, 2.351, 8.203], [9.743, 6.908, 15.511], [2.535, 3.349, 7.503], [4.111, 5.93, 6.2], [8.557, 3.418, 10.7], [6.579, 3.515, 7.98], [0.672, 9.183, 13.28], [0.367, 1.477, 10.237], [3.397, 5.567, 12.179], [9.839, 8.544, 12.626], [8.922, 7.91, 10.121], [4.159, 5.885, 7.824], [8.142, 3.76, 7.702], [2.794, 3.078, 9.072], [2.018, 2.526, 14.089], [2.22, 4.582, 11.678], [9.772, 5.775, 11.701], [8.94, 2.442, 7.102], [2.239, 0.499, 6.387], [9.228, 8.556, 7.044], [8.087, 7.658, 6.275], [5.133, 6.892, 8.667], [8.111, 5.044, 6.677], [3.501, 2.99, 6.239], [4.367, 2.756, 9.272], [4.866, 2.257, 6.729], [9.928, 2.578, 10.97], [2.849, 6.98, 5.881], [5.786, 6.395, 12.69], [3.508, 9.333, 8.562], [3.264, 0.193, 7.668], [6.653, 6.576, 8.219], [2.259, 8.384, 8.099], [7.48, 8.045, 10.886], [0.775, 5.247, 11.813], [2.216, 3.31, 12.692], [4.274, 9.798, 11.656], [0.204, 7.961, 6.587], [2.491, 4.292, 10.111], [7.151, 2.615, 10.844], [3.779, 8.14, 12.028], [5.754, 9.334, 12.501], [1.204, 1.159, 13.856], [8.663, 4.085, 9.213], [6.45, 1.156, 10.513], [3.582, 9.659, 10.119], [8.658, 4.592, 11.841], [4.42, 6.732, 11.729], [1.749, 1.96, 9.557], [9.303, 3.186, 17.087], [9.102, 10.183, 6.792], [2.8, 1.732, 5.456], [9.939, 0.973, 9.021], [10.339, 8.115, 25.117], [4.933, 8.045, 17.757], [3.47, 2.186, 14.729], [6.838, 2.867, 25.119], [7.257, 4.89, 19.823], [1.591, 4.16, 25.491], [3.338, 1.392, 23.73], [3.367, 0.332, 19.916], [10.337, 9.366, 23.533], [3.338, 2.866, 25.117], [3.258, 9.263, 21.327], [8.547, 6.427, 20.095], [5.1, 5.169, 21.869], [5.266, 1.152, 20.081], [8.589, 1.721, 25.544], [3.338, 6.642, 23.732], [6.84, 6.642, 23.731], [8.587, 9.41, 25.491], [8.589, 5.529, 24.019], [10.349, 5.368, 20.062], [10.339, 6.644, 23.728], [1.587, 1.719, 25.542], [8.617, 1.248, 20.229], [1.574, 0.06, 21.839], [3.212, 3.966, 16.761], [10.277, 3.877, 21.456], [3.339, 8.116, 25.119], [5.088, 1.72, 25.543], [1.595, 2.776, 21.712], [8.56, 5.287, 21.902], [10.338, 1.393, 23.731], [6.832, 7.535, 19.827], [1.695, 5.342, 21.831], [5.089, 6.97, 25.543], [1.574, 1.479, 20.162], [6.838, 9.365, 23.535], [10.338, 4.117, 23.537], [5.269, 5.164, 18.182], [1.528, 6.612, 20.184], [6.758, 8.953, 21.39], [6.84, 8.114, 25.118], [8.624, 7.958, 21.539], [0.028, 10.398, 19.903], [5.084, 4.16, 25.492], [8.585, 4.162, 25.493], [5.082, 10.493, 21.85], [6.839, 1.392, 23.732], [6.229, 1.464, 13.741], [8.591, 6.969, 25.544], [5.088, 0.279, 24.018], [8.529, 2.723, 21.718], [10.314, 7.908, 19.53], [3.338, 4.116, 23.534], [3.36, 4.086, 21.454], [6.816, 3.857, 21.433], [1.587, 0.28, 24.016], [10.252, 2.472, 19.951], [5.088, 5.53, 24.019], [5.088, 9.41, 25.492], [8.587, 0.281, 24.018], [6.838, 4.115, 23.536], [8.353, 5.925, 17.835], [10.316, 9.106, 21.488], [1.586, 9.41, 25.49], [8.679, 0.007, 21.855], [5.018, 2.712, 21.3], [3.339, 9.364, 23.534], [10.339, 2.866, 25.119], [4.863, 7.034, 19.378], [1.588, 5.53, 24.019], [1.587, 6.969, 25.544], [0.701, 9.575, 17.131], [3.908, 3.925, 18.289], [4.857, 2.411, 18.347], [5.793, 5.569, 14.321], [2.984, 7.986, 19.667], [3.314, 5.454, 19.703], [8.271, 6.962, 16.299], [6.262, 2.829, 16.174], [1.275, 1.917, 17.911], [9.643, 6.932, 12.837], [7.02, 7.96, 15.429], [8.951, 0.5, 18.163], [0.568, 3.269, 16.998], [1.104, 3.326, 15.205], [7.277, 5.402, 15.422], [4.554, 6.451, 15.181], [7.04, 2.384, 19.649], [5.018, 8.623, 15.797], [6.86, 10.376, 19.975], [5.279, 1.83, 15.072], [5.235, 3.995, 14.052], [5.085, 0.274, 15.942], [8.42, 9.22, 13.09], [9.956, 8.781, 11.02], [9.913, 9.499, 18.202], [8.622, 8.443, 17.48], [7.288, 3.878, 17.813], [1.497, 7.97, 21.666], [2.838, 3.093, 19.658], [4.92, 8.039, 21.28]]}, "structure_after_r2SCAN": {"cell_angstrom": [10.5, 10.5, 31.0], "elements": "O O Si O O O O O O O Si O O O Si Si O O Si Si O O Si Si O O Si O Si Si O Si Si Si Si Si O Si Si O Si O Si O O O O O Si O O O O O O Si O O O O O O O Si O O Si O O O O O Hf O O Hf O O O O O Hf Hf Hf O Hf O O O O Hf O O O Hf O O Hf Hf O O O O O O O Hf O O O Hf Hf Hf O O O O O O O O Hf O O O Hf Hf Hf O Hf O Hf O O Hf O O O O Hf Hf Hf O O Mo O Mo O O Mo O O O O O Mo O O O O Dy O Mo O O O O Mo O Dy O O O", "tags": "01011101001011010000100101111100011100000000010100001111011111011111100021121221221111222221221111221121121221112112212122112112122221121122122111111111111111111111111111111", "positions_angstrom": [[8.918, 8.432, 8.635], [3.149, 10.392, 12.764], [9.775, 1.052, 7.401], [7.565, 0.143, 11.037], [9.486, 6.442, 10.225], [5.045, 0.785, 11.184], [4.837, 8.443, 8.233], [0.817, 5.333, 17.38], [6.283, 1.078, 8.849], [0.777, 1.049, 6.814], [7.284, 9.358, 11.977], [5.702, 6.305, 5.804], [0.885, 0.469, 11.369], [4.898, 6.593, 10.207], [7.134, 6.383, 6.677], [1.52, 0.066, 12.782], [3.78, 4.45, 5.55], [2.109, 9.531, 5.689], [1.842, 8.138, 6.53], [5.511, 2.351, 8.203], [9.527, 7.414, 15.278], [2.535, 3.349, 7.503], [4.111, 5.93, 6.2], [8.55, 3.433, 10.7], [6.579, 3.515, 7.98], [0.71, 9.232, 13.294], [0.359, 1.488, 10.24], [3.376, 5.621, 12.153], [9.885, 8.573, 12.625], [8.922, 7.947, 10.13], [4.159, 5.885, 7.824], [8.142, 3.76, 7.702], [2.794, 3.078, 9.072], [2.032, 2.66, 14.011], [2.236, 4.612, 11.607], [9.786, 5.789, 11.676], [8.94, 2.442, 7.102], [2.239, 0.499, 6.387], [9.228, 8.556, 7.044], [8.087, 7.658, 6.275], [5.133, 6.892, 8.667], [8.111, 5.044, 6.677], [3.501, 2.99, 6.239], [4.367, 2.756, 9.272], [4.866, 2.257, 6.729], [9.904, 2.566, 10.984], [2.849, 6.98, 5.881], [5.822, 6.446, 12.613], [3.508, 9.333, 8.562], [3.264, 0.193, 7.668], [6.653, 6.576, 8.219], [2.259, 8.384, 8.099], [7.486, 8.105, 10.92], [0.779, 5.236, 11.776], [2.296, 3.29, 12.548], [4.282, 9.834, 11.649], [0.204, 7.961, 6.587], [2.508, 4.349, 10.045], [7.136, 2.642, 10.833], [3.856, 8.18, 12.097], [5.782, 9.435, 12.609], [1.267, 1.241, 13.871], [8.663, 4.085, 9.213], [6.452, 1.184, 10.506], [3.563, 9.631, 10.138], [8.668, 4.616, 11.831], [4.43, 6.753, 11.716], [1.741, 1.987, 9.579], [9.18, 3.764, 16.741], [9.102, 10.183, 6.792], [2.8, 1.732, 5.456], [9.939, 0.973, 9.021], [10.1, 8.764, 24.765], [4.652, 8.47, 17.152], [3.438, 2.424, 14.778], [6.6, 3.516, 24.767], [7.043, 5.52, 19.501], [1.353, 4.809, 25.139], [3.1, 2.041, 23.378], [3.114, 0.985, 19.584], [10.098, 10.015, 23.181], [3.1, 3.515, 24.765], [3.009, 9.9, 20.946], [8.288, 7.084, 19.762], [4.868, 5.812, 21.532], [5.022, 1.795, 19.734], [8.35, 2.37, 25.191], [3.1, 7.292, 23.379], [6.601, 7.291, 23.379], [8.348, 10.059, 25.139], [8.35, 6.178, 23.666], [10.123, 6.057, 19.725], [10.101, 7.293, 23.375], [1.349, 2.368, 25.189], [8.372, 1.909, 19.913], [1.316, 0.707, 21.49], [3.025, 4.554, 16.405], [10.035, 4.544, 21.106], [3.1, 8.765, 24.766], [4.849, 2.369, 25.191], [1.344, 3.445, 21.374], [8.329, 5.944, 21.564], [10.099, 2.042, 23.379], [6.568, 8.181, 19.427], [1.48, 6.019, 21.468], [4.85, 7.619, 25.191], [1.326, 2.129, 19.832], [6.599, 10.014, 23.183], [10.099, 4.766, 23.185], [5.08, 5.702, 17.861], [1.316, 7.247, 19.792], [6.478, 9.583, 21.03], [6.601, 8.764, 24.766], [8.36, 8.626, 21.181], [-0.242, 11.062, 19.545], [4.846, 4.809, 25.14], [8.346, 4.811, 25.141], [4.841, 11.131, 21.502], [6.6, 2.042, 23.379], [6.173, 1.825, 13.564], [8.352, 7.618, 25.191], [4.85, 0.928, 23.666], [8.289, 3.38, 21.391], [10.003, 8.613, 19.113], [3.1, 4.765, 23.181], [3.129, 4.754, 21.101], [6.561, 4.494, 21.091], [1.348, 0.929, 23.664], [9.997, 3.141, 19.617], [4.85, 6.179, 23.667], [4.849, 10.059, 25.139], [8.348, 0.93, 23.666], [6.599, 4.764, 23.183], [8.238, 6.584, 17.614], [10.061, 9.768, 21.128], [1.348, 10.059, 25.137], [8.459, 0.673, 21.52], [4.759, 3.358, 20.948], [3.1, 10.013, 23.182], [10.1, 3.515, 24.767], [4.61, 7.683, 18.876], [1.349, 6.179, 23.667], [1.348, 7.618, 25.191], [0.358, 10.261, 16.756], [3.698, 4.502, 17.942], [4.557, 2.94, 17.966], [5.696, 5.858, 14.335], [2.745, 8.65, 19.249], [3.095, 6.11, 19.329], [8.051, 7.528, 16.052], [6.376, 2.967, 16.108], [1.087, 2.494, 17.65], [9.702, 6.958, 12.804], [6.685, 8.049, 14.945], [8.667, 1.162, 17.839], [0.431, 3.822, 16.669], [1.015, 3.605, 14.903], [7.131, 5.692, 15.519], [4.312, 6.707, 14.949], [6.772, 3.023, 19.352], [4.723, 8.976, 15.061], [6.619, 11.014, 19.642], [5.31, 2.108, 14.976], [5.206, 4.237, 14.184], [5.147, 0.48, 15.685], [8.474, 9.263, 13.103], [9.97, 8.82, 11.019], [9.587, 10.146, 17.834], [8.26, 9.138, 16.989], [7.193, 4.471, 17.509], [1.243, 8.628, 21.25], [2.6, 3.748, 19.331], [4.656, 8.692, 20.863]]}, "notes_on_the_results": {"known_limit": "Where our DFT code holds a lanthanide's 4f shell in the core, it uses pslibrary's PAW files with an added f projector. That projector was set by agreement with VASP, so a repeat in VASP isn't wholly independent. "}, "run_times": ["melt and quench of 2 cells with the learned potential PET-MAD, 64 runs (173 atoms): 3,286 to 8,444 s each on 4 vCPUs (AMD EPYC, Intel Xeon).", "r²SCAN relaxation in our DFT code, 126 runs (173 atoms): 131 to 970 s each on 16 vCPUs (AMD EPYC, Intel Xeon).", "HSE06 single point in our DFT code, 4 runs (173 atoms): 811 to 1,374 s each on 16 vCPUs (AMD EPYC, Intel Xeon)."]}